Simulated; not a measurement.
{"formula": "Ti2CuGa3", "space_group": "Cm", "property": "relaxed structure and formation energy", "method": {"name": "r²SCAN", "program": "dft", "known_error": "On alloys and other crystals with few anions or none in our tests, it missed measured formation enthalpies by 0.05 eV per atom and volumes by 1.5% on average. Its competing phases and elements may have used any of our builds. Put on one zero, their energies agreed within 0.13 meV per atom in nine of ten, but about one magnetic run in fifty ended in another state."}, "notes": ["A learned potential took the relaxation's first steps, and DFT finished it. No distortion of lower symmetry was looked for, except any that an order of spins or orbitals brings, so the crystal may be unstable against one.", "The hull is built from a list of measured and predicted phases of these elements, in the same method. Most of those were relaxed by a learned potential and then loosely by DFT, which in a few left the potential's cell as it was.", "In our tests the cohesive energies of 22 transition metals missed by 0.4 eV per atom on average, and a compound carries its elements' errors in proportion.", "The states at the Fermi level are averaged over about 0.1 eV.", "A label such as Ti1 counts that element's sites, in the structure's order.", "The formation energy is relative to ω-Ti (lower in r²SCAN than its usual form), fcc Cu and α-Ga.", "Our list of phases has no other structure of this formula, so none was compared."], "values": {"formation_energy_eV_per_atom": -0.415, "energy_above_hull_meV_per_atom": 27, "cohesive_energy_eV_per_atom": 4.04, "band_gap_eV": 0.0, "states_at_fermi_level_per_eV_per_atom": 0.34, "unenhanced_sommerfeld_coefficient_mJ_per_K2_per_mol_of_atoms": 0.8, "density_g_per_cm3": 6.86, "volume_Å3_per_atom": 14.86, "magnetic_order": "none", "dimensions_of_bonding": 3, "is_polar": true, "nearest_neighbours_Å": {"Cu–Ga": 2.36, "Ga–Ga": 2.46, "Ti–Ga": 2.75}, "neighbours": {"Ti1": "9 Ga at 2.75 to 2.86 Å, 3 Cu (1 at 2.77 and 2 at 2.91 Å) and 2 Ti at 2.93 and 2.98 Å", "Ti2": "9 Ga at 2.78 to 2.94 Å, 3 Cu (2 at 2.79 and 1 at 2.84 Å) and 2 Ti at 2.93 and 2.98 Å", "Cu": "5 Ga (3 at 2.36 to 2.37, 1 at 2.72 and 1 at 3.19 Å) and 6 Ti at 2.77 to 2.91 Å", "Ga1": "3 Ga (2 at 2.46 and 1 at 2.47 Å), 2 Cu at 2.72 and 3.19 Å and 6 Ti at 2.80 to 2.86 Å", "Ga2": "1 Cu at 2.36 Å, 4 Ga (2 at 2.46, 1 at 2.90 and 1 at 3.01 Å) and 6 Ti at 2.78 to 2.94 Å", "Ga3": "2 Cu at 2.37 Å, 3 Ga (1 at 2.47, 1 at 2.90 and 1 at 3.01 Å) and 6 Ti at 2.75 to 2.86 Å"}, "lowest_mixture_of_other_formulas": [{"formula": "TiCuGa2", "space_group": "P4/mmm", "share_of_atoms": 0.667, "formation_energy_eV_per_atom": -0.4, "structure_is_from": "OQMD"}, {"formula": "TiGa", "space_group": "P4/mmm", "share_of_atoms": 0.333, "formation_energy_eV_per_atom": -0.527, "structure_is_from": "the Materials Project"}], "energy_above_that_mixture_meV_per_atom": 27}, "structure": {"cell": {"a": 9.341, "b": 4.169, "c": 5.906, "beta": 129.19}, "sites": [["Ti", "2a", 0, 0, 0], ["Ti", "2a", 0.0167, 0, 0.5128], ["Cu", "2a", 0.3381, 0, 0.5587], ["Ga", "2a", 0.3435, 0, 0.1044], ["Ga", "2a", 0.6631, 0, 0.914], ["Ga", "2a", 0.6841, 0, 0.426]], "relaxed_in": "r²SCAN", "before_relaxation": {"source": "a guess, made by putting other elements into another crystal's structure, and relaxing or resizing it with learned potentials", "space_group": "Cm", "cell": {"a": 9.349, "b": 4.161, "c": 5.938, "beta": 129.33}, "sites": [["Ti", "2a", 0, 0, 0], ["Ti", "2a", 0.0328, 0, 0.5319], ["Cu", "2a", 0.3457, 0, 0.5565], ["Ga", "2a", 0.3519, 0, 0.1248], ["Ga", "2a", 0.6705, 0, 0.9276], ["Ga", "2a", 0.691, 0, 0.429]]}}, "notes_on_the_results": {"notes": ["The relaxed crystal is itself among the listed phases, one built by analogy with a form of Hf₂CuGa₃.", "No lower state came from starting with parallel or opposed spins."]}, "run_times": {"relaxation_and_ground_state": ["The learned potential PET-MAD, first guess at the structure, which DFT may not use (6 atoms): 15 s on 4 vCPUs (AMD EPYC).", "r²SCAN single point, 7 runs (6 atoms): from 13 s (96 k-points, spin-polarised) to 28 s (1,008 k-points) on 4 vCPUs (AMD EPYC), summing to 2.3 min.", "r²SCAN single point, 4 runs (12 atoms, 180 k-points, spin-polarised, light settings): 14 to 26 s each on 16 vCPUs (AMD EPYC), summing to 72 s.", "r²SCAN relaxation, 2 runs (6 atoms): 13 s (450 k-points, 6 steps) and 17 s (1,008 k-points, 4 steps) on 16 vCPUs (AMD EPYC).", "r²SCAN single point with band energies (6 atoms, 525 k-points, bands at 614 k-points): 19 s on 16 vCPUs (AMD EPYC).", "Together these used 43 vCPU-minutes."]}}